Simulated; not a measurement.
{"property": "binding of a point defect to a dislocation", "host": "Ge", "host_structure": "diamond-cubic", "dislocation": "perfect screw dislocation", "burgers_vector": "1/2⟨110⟩, 4.02 Å long", "line": "⟨110⟩", "form": "glide set, reconstructed with a double period, which in r²SCAN lies 0.06 eV/Å above the lowest form found", "defect": "interstitial Cu", "series": ["Interstitials at the perfect screw dislocation (glide set) in Ge, by defect", "Interstitial Cu at the dislocations of Ge, by dislocation", "Interstitial Cu at the perfect screw dislocation (glide set) in diamond-cubic elements, by host"], "definition": "The defect's energy in the perfect crystal less that at its best place found at the core, each over the same cell without it, so that a positive value means attraction. The defect is defined by the atoms added and removed, and may take any shape. The main value has the Fermi level 48% of the way up each method's own gap, which is about as near to the middle as the clean cores stay neutral in HSE06, and on each side the charge that HSE06 makes stable there, among those found. The cores' own bands keep their filling.", "cell": "A periodic cell of 576 atoms, 16.1 Å long along the line, has two straight dislocations of opposite sign. Each lies 20 Å from the nearest other, and the cell was strained to cancel its mean stress, except along the line. They were begun undissociated, and the cell is too small for widely split partials. One dislocation takes the defect.", "method": "Plane-wave PAW DFT in our DFT code, at 0 K, with no vibrations or spin–orbit coupling. Every run has a cutoff of 330 eV (the middle of its fade, and below the program's default for many elements), with our DFT code's larger frozen core for Ge, and Gaussian smearing of 0.01 eV. r²SCAN relaxed the structures, at its own lattice. The values in HSE06 and a dielectric-dependent r²SCAN hybrid (5.6% exact exchange, which is 1/ε∞ in r²SCAN) are single points on those. Each supercell's energy follows our DFT code's search for lower electronic states, magnetic ones included. The reference is a perfect supercell of 576 atoms with the same length along the line. Forces are under 0.02 eV/Å, at the k-point (¼, ¼, ¼). Charged cells have Kumagai and Oba's correction, with r²SCAN's static permittivity (a mean of 17.7), and the two cells are aligned by the potential at the atoms farthest from the cores. A charge counts only where our own test finds its carriers bound to the defect, and not spread through the cell or along a core. A carrier that only a hybrid's own relaxation would trap is missed.", "search": "At the core the learned potential PET-MAD made 96 relaxations, from unlike hollows and other places and from random leaps. At each charge of the main search another learned potential relaxed 76 starts. In 80 more in all, the interstitial had changed places with a near atom. DFT relaxed 15 structures: the lowest of those, and at other charges its own lowest. The perfect crystal was searched likewise, with 9 in DFT.", "known_errors": "This kind of calculation missed its small check against measurements. In Si, r²SCAN binds neutral O 44% and neutral B 90% more strongly than measured, and neutral Au 53% more weakly, though measurements average over sites. A weaker check of sites, mostly against images of nitride alloys, passed with 9 of 10: in eight cases in GaN, AlN and diamond (four from one experiment) r²SCAN puts the solute on the observed side of the core, as its size alone would, and in GaN it picks the dislocation that gathers more Al, but not the one that gathers more Mg. Binding energies in other hosts, and the charge levels, are unchecked. In 15 repeats, a cell with 1.8 times the atoms changed r²SCAN's binding by 0.025 eV (3%) on average, and by up to 0.08 eV (20%) for a charged dopant in GaAs. In 5, a longer line changed it by 0.016 eV (1%) on average. In 29 random cases, two searches from different seeds, one twice as wide and neither with exchanges of atoms, gave main values within 0.05 eV in 25. For a vacancy and an interstitial in SiC they differed by 0.6 and 0.7 eV (19 and 66%). In 6 cases the energy at some charge differed by over 0.1 eV, so the other charges and the levels are less sure. On 67 bindings in 14 semiconductors, r²SCAN in VASP differed by 0.024 eV (2%) on average, and at most by 0.18 eV (43%), for Cu in InP. That leaves out five in which VASP ended in another spin state, and those in which it gave no value. In 58 tests of r²SCAN, PBEsol and RPBE on small cells, these settings gave forces within 0.5% of those at 600 eV with the default cores.", "doubts": ["Some of these results are doubtful; see the notes after them."], "charge": {"at_the_core": 1, "in_the_perfect_crystal": 1}, "binding_energy_eV": {"r²SCAN": 0.6, "HSE06": 0.6, "dielectric-dependent r²SCAN hybrid": 0.58}, "agreement": "All find attraction. They span 0.02 eV, or 3% of their mean size.", "by_charge": {"+3": {"r²SCAN at the core": "leaves holes in a band", "r²SCAN in the perfect crystal": "leaves holes in a band"}, "+1": {"r²SCAN at the core": "5 Ge at 2.40–2.96 Å, 0.0 μB", "r²SCAN in the perfect crystal": "6 Ge at 2.45 Å, 0.0 μB", "binding_eV": {"r²SCAN": 0.6, "HSE06": 0.6}}, "0": {"r²SCAN at the core": "4 Ge at 2.38–2.90 Å, 1.0 μB", "r²SCAN in the perfect crystal": "leaves electrons in a band"}, "−1": {"r²SCAN at the core": "4 Ge at 2.30–2.45 Å, 0.0 μB", "r²SCAN in the perfect crystal": "5 Ge at 2.22–2.53 Å, 0.0 μB, and metastable, as freeing carriers to a band gains 0.69 eV"}}, "charge_levels": {"about": "Transitions between the charges that count, in eV above the perfect crystal's valence edge, so with no shallow, hydrogen-like ones. HSE06 has only the charges that r²SCAN makes stable in or near its gap, at the core or in the crystal. The core's are given only within the window in which the clean core stays neutral, as judged by the clean array's bands and by opening a bond to trap two carriers.", "r²SCAN": {"crystal's_gap": 0.34, "in_the_perfect_crystal": "none found", "window": [0.05, 0.15], "at_the_core": "none found", "binding_eV_with_the_Fermi_level_at_the_window's_ends": [0.6, 0.6]}, "HSE06": {"crystal's_gap": 0.77, "in_the_perfect_crystal": "none found", "window": [0.17, 0.42], "at_the_core": {"+1/−1": 0.38}, "binding_eV_with_the_Fermi_level_at_the_window's_ends": [0.6, 0.67]}}, "by_place": {"about": "r²SCAN's binding at each unlike place that it relaxed, with the charge +1 there and in the perfect crystal.", "columns": ["x from the core's middle (Å)", "y", "the clean site's volume (% over the crystal's)", "nearest atoms", "binding (eV)"], "rows": [[0.5, -0.6, 5.4, "5 Ge at 2.40–2.96 Å", 0.6], [-3.1, -3.2, 2.9, "4 Ge at 2.37–2.46 Å", 0.4]]}, "structures_in_r²SCAN": {"about": "Of the main states. Atoms are given in Å from the guest, with z along the line, and at the core y normal to {111}. The crystal's nearest neighbours are 2.46 Å apart. An interstitial's clean site is the six nearest atoms of the clean cell. A Löwdin charge depends on its basis, and suits only a comparison of the two places.", "clean_core": {"period_ang": 8.03, "in_8.03_ang_of_line": {"rings_of_3_4_5_or_7_atoms": {"5": 4, "7": 8}, "atoms_without_their_four_usual_neighbours": {}}, "shortest_and_longest_bonds_ang": {"Ge–Ge": [2.4, 2.64]}, "least_and_greatest_bond_angle_deg": [92, 126]}, "at_the_core": {"ang_from_the_core's_middle": 0.8, "clean_site's_Voronoi_volume_percent_over_the_crystal's": 5.4, "electron's_potential_energy_at_the_clean_site_over_the_far_atoms'_eV": 0.0, "nearest_atoms": "5 Ge at 2.40–2.96 Å", "host_atoms_that_moved_over_0.3_bonds": 0, "Lowdin_charge_e": 0.74, "moment_added_to_the_cell_muB": 0.0, "charge_correction_eV": 0.04, "atoms": ["Cu 0.00 0.00 0.00", "Ge -1.39 1.24 1.51", "Ge -1.36 1.15 -1.63", "Ge 0.17 -2.18 1.57", "Ge 0.34 0.10 2.77", "Ge 0.28 -0.04 -2.95", "Ge 2.36 0.90 -1.85", "Ge 1.36 -3.08 -0.44", "Ge 3.54 0.10 0.18", "Ge 0.19 -2.44 -2.57", "Ge 2.55 1.00 2.33", "Ge -2.12 -3.04 0.95", "Ge -3.58 0.20 -1.72", "Ge -1.23 3.65 1.50", "Ge -3.52 0.22 2.21", "Ge -3.36 -2.22 -1.18", "Ge 2.33 3.35 -1.18", "Ge 3.69 -2.34 -0.13", "Ge -1.20 3.51 -2.40"]}, "in_the_perfect_crystal": {"nearest_atoms": "6 Ge at 2.45 Å", "host_atoms_that_moved_over_0.3_bonds": 0, "Lowdin_charge_e": 0.83, "moment_added_to_the_cell_muB": 0.0, "charge_correction_eV": 0.04, "atoms": ["Cu 0.00 0.00 0.00", "Ge 0.00 -1.28 2.09", "Ge 0.00 -1.28 -2.09", "Ge -1.21 2.13 0.00", "Ge 0.01 1.28 -2.09", "Ge 0.01 1.28 2.09", "Ge 1.22 -2.13 0.00", "Ge -3.47 -1.23 0.00", "Ge 3.47 1.23 0.00", "Ge -2.33 -2.06 -2.02", "Ge -3.50 1.24 0.00", "Ge -2.33 -2.06 2.02", "Ge 2.34 2.07 -2.02", "Ge 3.51 -1.23 0.00", "Ge 2.34 2.07 2.02"]}}, "notes_on_the_results": {"doubts": ["With the guest taken out again, the dislocation relaxed up to 0.40 eV below the clean cell in r²SCAN. In every method such a fall is taken off the binding of each state whose core has changed in that way, which the main one's hasn't. A state that is only about halfway there is unsure by the whole fall, and a level includes any difference between its two charges' falls.", "In r²SCAN the clean cell would itself take up charge at that Fermi level, so the neutral line isn't the true reference there.", "Our DFT code warned of gap_may_close in HSE06 and the dielectric-dependent r²SCAN hybrid."]}, "run_times": ["r²SCAN relaxation of the host alone in the dipole's cell, with a search for lower electronic states, in our DFT code (576 atoms): 391 s on 32 vCPUs (AMD EPYC).", "a search of a defect's sites and shapes, with the learned potential PET-MAD, 2 runs (576 atoms): 258 to 585 s each on 16 vCPUs (AMD EPYC).", "r²SCAN relaxation of the defect in the dipole's cell, with a search for lower electronic states, in our DFT code, 15 runs (577 atoms): 681 to 3,048 s each on 32 vCPUs (AMD EPYC, Intel Xeon).", "relaxations with a learned potential, and not DFT, 12 runs (577 atoms): 8 to 18 s each on one shared H100.", "r²SCAN relaxation of the host after the guest has left, in the dipole's cell, with a search for lower electronic states, in our DFT code, 3 runs (576 atoms): 700 to 863 s each on 32 vCPUs (AMD EPYC, Intel Xeon).", "HSE06 single point of the defect in the dipole's cell, with a search for lower electronic states, in our DFT code, 3 runs (577 atoms): 59 to 69 s each on one H100.", "HSE06 single point of the host alone in the dipole's cell, with a search for lower electronic states, in our DFT code (576 atoms): 47 s on one H200.", "HSE06 single point of the host after the guest has left, in the dipole's cell, with a search for lower electronic states, in our DFT code (576 atoms): 2,673 s on 60 vCPUs (Intel Xeon).", "r²SCAN relaxation of carriers that the clean core traps, in the dipole's cell, with a search for lower electronic states, in our DFT code, 2 runs (576 atoms): 489 to 642 s each on 32 vCPUs (AMD EPYC).", "dielectric-dependent r²SCAN hybrid single point of the defect in the dipole's cell, with a search for lower electronic states, in our DFT code (577 atoms): 72 s on one H100.", "dielectric-dependent r²SCAN hybrid single point of the host alone in the dipole's cell, with a search for lower electronic states, in our DFT code (576 atoms): 63 s on one H100.", "r²SCAN relaxation of the host alone in the perfect supercell, with a search for lower electronic states, in our DFT code (576 atoms): 359 s on 32 vCPUs (AMD EPYC).", "r²SCAN relaxation of the defect in the perfect supercell, with a search for lower electronic states, in our DFT code, 9 runs (577 atoms): 491 to 2,089 s each on 32 vCPUs (AMD EPYC).", "HSE06 single point of the defect in the perfect supercell, with a search for lower electronic states, in our DFT code, 2 runs (577 atoms): 55 to 58 s each on one H200.", "HSE06 single point of the host alone in the perfect supercell, with a search for lower electronic states, in our DFT code (576 atoms): 46 s on one H200.", "dielectric-dependent r²SCAN hybrid single point of the defect in the perfect supercell, with a search for lower electronic states, in our DFT code (577 atoms): 64 s on one H200.", "dielectric-dependent r²SCAN hybrid single point of the host alone in the perfect supercell, with a search for lower electronic states, in our DFT code (576 atoms): 62 s on one H200."]}